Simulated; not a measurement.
{"formula": "BeGeP2", "space_group": "I-42d", "property": "quasiparticle band gap", "method": {"name": "G₀W₀ from r²SCAN, without phonons or spin–orbit coupling, but for the values that name the coupling", "program": "dft", "known_error": "In our tests on 44 semiconductors without heavy atoms, none an oxide, G₀W₀ from r²SCAN missed the measured band gap by 0.15 eV on average, and was more often too wide."}, "notes": ["For the gap with spin–orbit coupling, each band edge is moved as the coupling moves it in r²SCAN.", "The DFT code gives the quasiparticle levels, and our own scripts extrapolate them in plane waves and k-points and interpolate them onto a denser mesh of k-points.", "Coordinates of k are in the reciprocal axes of the conventional cell."], "values": {"band_gap_eV": 1.81, "gap_type": "indirect", "valence_top_at": "Γ", "conduction_bottom_at": "near k = (0, 0, 0.9)", "least_direct_gap_eV": 2.1, "least_direct_gap_at": "Γ", "numerical_error_eV": 0.06, "quasiparticle_weight_at_valence_top": 0.78, "quasiparticle_weight_at_conduction_bottom": 0.8, "gap_between_the_same_states_in_r²SCAN_eV": 1.14, "gap_between_the_same_states_with_bare_exchange_eV": 6.5, "band_gap_with_spin_orbit_eV": 1.78, "least_direct_gap_with_spin_orbit_eV": 2.08}, "structure": {"cell": {"a": 5.185, "c": 10.399}, "sites": [["Be", "4a", 0, 0, 0], ["Ge", "4b", 0, 0, 0.5], ["P", "8d", 0.2245, 0.25, 0.125]], "relaxed_in": "r²SCAN", "starting_structure": "a calculated one from the Materials Project"}, "ground_state": {"method": "r²SCAN", "program": "dft", "energy_above_hull_meV_per_atom": 0, "band_gap_eV": 1.14, "magnetic_order": "none"}, "notes_on_the_results": {"notes": ["On 128 k-points, with the screening and the empty bands cut off at 100 eV, G₀W₀'s gap is an unconverged 1.71 eV. Extrapolating the mesh, from 32 and 128 points, changes that by +0.01 eV. Extrapolating the basis, by runs with harder PAW files and cutoffs of up to 260 eV on a coarser mesh, and by a remainder that is fitted to higher cutoffs in small cells, changes it by +0.09 eV. An edge lies between the mesh's points, where the correction is interpolated. The numerical error is about ±0.06 eV, mostly from the basis."]}, "run_times": {"this_property": ["G₀W₀@r²SCAN quasiparticle energies with their ground state, 5 runs (8 atoms): from 7 s (2×2×2 k-mesh, 343 bands, 100 eV screening cutoff) to 50 s (2×2×2 k-mesh, 1,359 bands, 260 eV screening cutoff) on 4 vCPUs (AMD EPYC), summing to 1.7 min.", "G₀W₀@r²SCAN quasiparticle energies with their ground state (8 atoms, 128 k-points, 343 bands, 100 eV screening cutoff): 19 s on 16 vCPUs (AMD EPYC).", "r²SCAN single point with band energies, 2 runs (8 atoms, 75 k-points): 3 s (bands at 1 k-point) and 5 s (bands at 15 k-points) on 4 vCPUs.", "r²SCAN+SOC single point with band energies (8 atoms, 75 k-points, with a search for the band edges over many further k-points): 15 s on 4 vCPUs (Intel Xeon 6975P-C).", "Together these used 14 vCPU-minutes."]}}